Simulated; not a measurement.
{"formula": "CuAl3", "space_group": "Pnma", "property": "plasma frequency and Fermi velocity", "method": {"name": "r²SCAN", "program": "The DFT code and BoltzTraP2 26.3.1", "known_error": "In our tests on 28 metals, its plasma frequencies missed the measured ones by 13% in the median and were mostly too high, most of all in the magnets Fe and FeSn, at 1.7 and 2.6 times the measured."}, "notes": ["BoltzTraP2 interpolated the bands from 2556 irreducible k-points. The sums over the Fermi surface are at 300 K, without spin–orbit coupling. The plasma frequency is Drude's, unscreened. All electrons are taken to have one mean free path λ, which isn't calculated. Correlations that make electrons heavier are left out."], "caution": "The crystal's structure or ground state is in some doubt; see the notes after the results.", "values": {"plasma_frequency_eV": 6.01, "rms_fermi_velocity_1e5_m_per_s": 8.61, "resistivity_times_mean_free_path_1e-16_ohm_m2": 12.6, "lowest_plasma_frequency_eV": 5.03, "highest_plasma_frequency_eV": 6.54, "resistivity_times_mean_free_path_along_best_axis_1e-16_ohm_m2": 11.1, "resistivity_times_mean_free_path_along_worst_axis_1e-16_ohm_m2": 16.9}, "structure": {"cell": {"a": 6.391, "b": 7.555, "c": 5.021}, "sites": [["Cu", "4c", 0.1256, 0.25, 0.0548], ["Al", "4c", 0.0051, 0.25, 0.579], ["Al", "8d", 0.1758, 0.5456, 0.8475]], "relaxed_in": "r²SCAN", "starting_structure": "a calculated one from the Alexandria database"}, "ground_state": {"method": "r²SCAN", "program": "dft", "energy_above_hull_meV_per_atom": 75, "magnetic_order": "none"}, "notes_on_the_results": {"notes": ["The plasma frequency is 6.54 eV along c, 6.36 along b and 5.03 along a, with a root mean square of 6.01. On their own k-mesh, these sums have 0.28 states per eV and atom at the Fermi level.", "The resistivity times λ is 11.1 × 10⁻¹⁶ Ω m² along c, 11.2 along b and 16.9 along a, with a harmonic mean of 12.6.", "The remaining notes are on the crystal's structure and ground state.", "Another structure of this formula, one from the Materials Project in space group P4/mmm, lies 11 meV per atom below the crystal."]}, "run_times": {"this_property": ["r²SCAN single point with band energies, 11 runs (16 atoms, 200 k-points): from 7 s (bands at 63 k-points) to 26 s (bands at 992 k-points) on 16 vCPUs (AMD EPYC), summing to 3.1 min.", "BoltzTraP2, band interpolation and Boltzmann transport, 5 runs (16 atoms, 10 bands): from 8 s (63 irreducible k-points) to 52 s (2,556 irreducible k-points) on 4 vCPUs (AMD EPYC), summing to 1.7 min.", "Together these used 56 vCPU-minutes."]}}